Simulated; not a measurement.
{"formula": "Er5Ga3", "space_group": "P6_3/mcm", "property": "plasma frequency and Fermi velocity", "method": {"name": "r²SCAN", "program": "Our DFT code and BoltzTraP2 26.3.1", "known_error": "In our tests on 28 metals, its plasma frequencies missed the measured ones by 13% in the median and were mostly too high, most of all in the magnets Fe and FeSn, at 1.7 and 2.6 times the measured."}, "notes": ["BoltzTraP2 interpolated the bands from 330 irreducible k-points. The sums over the Fermi surface are at 300 K, without spin–orbit coupling. The plasma frequency is Drude's, unscreened. All electrons are taken to have one mean free path λ, which isn't calculated. Correlations that make electrons heavier are left out.", "These are the figures of the magnetic order that is given, and can change much with that order.", "The remaining notes are on the crystal's structure and ground state.", "A real form can lie above another if it is made at high pressure or temperature. DFT can also misrank two forms, as r²SCAN puts rutile above anatase, and hcp Co above bcc.", "Er is calculated as trivalent, with its 4f electrons held in the core, so their moment and levels are left out. Its PAW file is pslibrary's, regenerated with an added f projector that was set by agreement with VASP."], "caution": "The crystal's structure or ground state is in some doubt; see the notes after the results.", "structure": {"cell": {"a": 8.491, "c": 6.454}, "sites": [["Er", "4d", "1/3", "2/3", 0], ["Er", "6g", 0.2538, 0, 0.25], ["Ga", "6g", 0.6068, 0, 0.25]], "relaxed_in": "r²SCAN", "starting_structure": "a measured one from the Crystallography Open Database"}, "values": {"plasma_frequency_eV": 1.77, "rms_fermi_velocity_1e5_m_per_s": 1.76, "resistivity_times_mean_free_path_1e-16_ohm_m2": 31.9, "lowest_plasma_frequency_eV": 1.52, "highest_plasma_frequency_eV": 2.18, "resistivity_times_mean_free_path_along_best_axis_1e-16_ohm_m2": 21.4, "resistivity_times_mean_free_path_along_worst_axis_1e-16_ohm_m2": 42.4, "spin_polarisation_of_current_percent": -5}, "ground_state": {"method": "r²SCAN", "program": "our DFT code", "energy_above_hull_meV_per_atom": 32, "magnetic_order_without_4f_moments": "ferromagnetic", "kind_of_order_is_decided_in_this_method": false}, "notes_on_the_results": {"notes": ["The plasma frequency is 1.52 eV in the ab plane and 2.18 along c, with a root mean square of 1.77.", "The resistivity times λ is 42.4 × 10⁻¹⁶ Ω m² in the ab plane and 21.4 along c, with a harmonic mean of 31.9.", "The mean plasma frequency is 1.22 eV for the majority spin and 1.28 eV for the minority spin, which add in squares. In these sums the two spins have 0.51 and 0.47 states per eV and atom, with root-mean-square velocities of 1.68 and 1.84 × 10⁵ m/s. With one relaxation time, the current's spin polarisation is 5%, in favour of the minority spin.", "The remaining notes are on the crystal's structure and ground state.", "Another structure of this formula, one built by analogy with a form of Ho₅Ga₃, in space group P4/ncc, lies 20 meV per atom below the crystal.", "The magnetic order is undecided, since a rougher run with opposed spins, which are slight within the atomic spheres, ended near or below parallel spins and wasn't followed up. DFT often gives a metal weak moments, outside its 4f shells, that the real one lacks, so this one's may not be real."]}, "run_times": {"this_property": ["Our DFT code, r²SCAN single point with band energies, 7 runs (16 atoms, 288 k-points, spin-polarised): from 33 s (bands at 28 k-points) to 2.2 min (bands at 320 k-points) on 16 vCPUs (AMD EPYC), summing to 8.5 min.", "BoltzTraP2, band interpolation and Boltzmann transport, 4 runs (16 atoms): from 3 s (24 bands, 28 irreducible k-points) to 5 s (23 bands, 330 irreducible k-points) on 4 vCPUs (AMD EPYC), summing to 15 s.", "Together these used 2.3 vCPU-hours."]}}